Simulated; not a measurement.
{"title": "Selective deposition: Mo(CO)₆ [hexacarbonylmolybdenum] on a layer of the inhibitor OctSH [1-octanethiol] on amorphous Al₂O₃ with 7.2 OH per nm²", "layer": {"each_molecule_binds_by": "OctSH + OH* → C₈H₁₇S* + H₂O", "molecules_in_the_full_cell": 5, "molecules_per_nm2": 4.5, "note": "The layer is taken as given here, whether or not it would form and last at a process's temperature."}, "notation": "A star marks what is bound to the surface, and an inhibitor's group is written as its formula in square brackets.", "series": [{"series": "Selective deposition: Mo(CO)₆ [hexacarbonylmolybdenum] on a layer of OctSH [1-octanethiol] on each surface", "what_changes": "the surface"}, {"series": "Selective deposition: each precursor on a layer of OctSH [1-octanethiol] on amorphous Al₂O₃ with 7.2 OH per nm²", "what_changes": "the precursor"}, {"series": "Selective deposition: Mo(CO)₆ [hexacarbonylmolybdenum] on a layer of each inhibitor on amorphous Al₂O₃ with 7.2 OH per nm²", "what_changes": "the inhibitor"}], "method": {"slab": "The slab was cut from a glass that the learned potential PET-MAD-S 1.6 quenched from the melt, and that r²SCAN+rVV10 relaxed to zero stress. Its lower part is held, and carries three split water molecules. That potential placed the water, and annealed the slab, and r²SCAN+rVV10 then chose among several forms. Learned potentials proposed the layer's packing. For this record DFT relaxed all but the 52 held atoms of the slab's 231 (Al₃₆C₄₀H₉₄S₅O₅₆), in a periodic cell of 10.36 by 10.70 Å at 90° (1.11 nm²) that is 37.5 Å high. Those atoms and that height are the full layer's.", "dft": "Plane-wave PAW DFT, with a cutoff of 540 eV (around which the plane waves fade out), the Γ point alone, Gaussian smearing of 0.01 eV and a dipole correction. Each gas is one molecule in a box, at the same cutoff. Structures were converged on r²SCAN+rVV10's own forces, to 0.05 eV/Å, or at worst 0.1, unless a doubt says otherwise, by our optimiser, in which a learned potential only chooses the next point. Each energy is then a single point with a search for lower electronic states, magnetic ones included. The values in HSE06-D3(BJ), optB88-vdW, rev-vdW-DF2 and ωB97M-V are such single points on r²SCAN+rVV10's structures, and not those methods' own minima or saddles.", "search": "The structures were proposed by the potential PET-MAD (PET-MAD-S 1.6, learned from r²SCAN without spin), with D3(BJ) added. For binding, the whole precursor was dropped on the layer from up to 24 starts, and the lowest were briefly annealed with the layer. A reaction's own start counts as bound too, unless the potential's way in to it has a hump that would hinder it. A lower start behind such a hump is noted, or listed as a reaction if it binds by over 1.8 eV. Each search's energies count from the lowest, in DFT, of a few forms of the layer alone, among them any lower one that it had itself made. These reactions were searched, unless a note says otherwise: up to three sorts with the face itself, at the roomiest places that the layer leaves, and the likeliest of a few sorts of attack on the inhibitor. For each, the precursor was lowered into the layer from up to 24 starts, held with its bonds half made, and annealed. The lowest structures were climbed to saddles, or scanned along those bonds. Where the top was low, the precursor was also drawn back out by stages, to look for a higher point on its way in. DFT then converged the best path's top and its products, but didn't follow the path between them. A saddle has a negative curvature in DFT along the reacting bonds, and may have soft unstable motions besides. Where none was reached, the top is a structure that springs held, without the springs' energy, which can lie above or below the true saddle. Where the way in has a top too, the values are for the one whose free energy at 500 K is estimated to be higher, and each rate takes whichever is higher by its own method and temperature. A second learned potential also annealed some of the best structures, and its structure is used where DFT found that clearly lower. Where that had lowered a saddle much, its products were also relaxed from there, and are given if they're clearly lower. A lower pose or path, or another reaction altogether, may exist.", "states": "All of these are r²SCAN+rVV10's, unless a key names another method. An atom's number is its place in the cell, and a bonded neighbour is any atom within about 1.3 times the sum of the covalent radii, which at a saddle can be a mere contact. Energies count from the surface before the step, with any arriving gas far away. A slab's gap and edges are those of the whole thin slab at its k-points, surface states and underside included, so they aren't the material's own. The dipole is the whole cell's, and is positive where its positive end is on top. The room above a site is the mean distance to the inhibitors' nearest heavy atom from points 1.5, 3 and 4.5 Å above it, each counted up to 6 Å. Positions are those of the precursor and the atoms that hold it, with the vacuum along +z.", "rates": "Rates are by transition-state theory, from each named method's energies on r²SCAN+rVV10's structures, with a value for each temperature. The spread is the range of the methods' logarithms. rev-vdW-DF2 and optB88-vdW are close kin, so their agreement shows little. Gases are ideal, with their translation, rigid rotation, symmetry number and spin. Estimated vibrations come from a rule of ours, which turns a gas's rigid motions into soft vibrations and is fitted to calculated ones, so their prefactors are only typical ones. On 919 calculated states, most of them outside that fit, it misses the free energy's thermal part by 12% on average (about 13-fold in a rate at 280 °C), and by far more with bulky ligands, so it's shifted to match a like calculated state where there is one. For a bulky precursor that is bonded or reacting on an insulator's layer, that shift instead comes from fits of ours to how tightly its structure is held, made on about 4,000 calculated states. With each face left out in turn, they miss those states' thermal part by 5% on average (about threefold in a rate at 250 °C). They're less sure in the most crowded states, and at a top that is no saddle. Every site is taken to cover 0.2 nm², to match the calculated one, to ignore its neighbours and to trap each molecule that strikes it while it's empty. Desorption follows from that by detailed balance. “At once” marks a constant over kT/h, about 10¹³ s⁻¹, where this theory fails and no spread is given. A reaction's rate is how fast an unreacted site is converted for good, if that were its only reaction. A product can fall back until its by-product leaves, or until a further step uses it up, which is assumed to take a second. Only the time that a site spends unreacted is counted, so a rate can exceed that step's. The rate includes the wait for a molecule, so it can't exceed the collisions, and methods that all reach that limit may still differ on the barrier. Tunnelling, other conformers and a weakly bound molecule's free gliding are left out, so the spread isn't the whole error. These are single steps on an ideal face, and not rates of growth."}, "known_errors": ["This method's transition states missed our check against measurements: r²SCAN+rVV10 put 18 of 19, mostly of small molecules on silicon and metals, lower against the gas than experiments do, and was off by 0.38 eV on average (76% of their mean size, or 3.7 decades in a rate at 250 °C), and rev-vdW-DF2 by 0.30 eV (59%). A second check judged r²SCAN+rVV10's mean errors by pass marks that we fixed beforehand. Its measurements are mostly of small molecules, and its desorptions mostly of weakly bound ones, near 200 K. The 55 free-energy barriers to desorption from metals were 22% off, mostly too high, which passes, but is no better than guessing one value for all (rev-vdW-DF2 was 30% off, mostly too low, and misses). Without Au and Ag r²SCAN+rVV10's error is 32%, which would miss. The 31 on bare oxides and graphite were 18% off, which passes (rev-vdW-DF2 was 29% off, and misses). The 20 prefactors of desorption were 1.5 decades off, mostly too high, which only just passes, but is no better than guessing one value for all. The 16 free-energy barriers to a first reaction on metals were 26% off, mostly too low, which misses (rev-vdW-DF2 was 26% off, mostly too low, and misses). The 14 free-energy barriers to a layer's decomposition on metals were 51% off, mostly too high, which misses, and is no better than guessing one value for all (rev-vdW-DF2 was 50% off, and misses). The worst was four times too high, in a perfect layer that left its fragments no free site, and 3 more layers gave no value. The 10 chances that a precursor reacts at a collision were 4.2 decades off, too high in 8, which misses, and is no better than guessing one value for all (rev-vdW-DF2 was 4.0 decades off, too high in 8, and misses). About half of those references are our estimates from the dose that saturates a face, whereas the calculation is for its best site. The 12 chances that H₂ or CH₄ reacts at a collision with a metal were 1.6 decades off, too high in 12, which passes (rev-vdW-DF2 was 1.0 decades off, too high in 10, and passes). The 43 full layers' densities were 27% off, which misses. On metals the outcome was right for 42 of 43 molecules that react on heating, and 18 of 27 that leave whole, which misses. Another 5 of its slowest cases hadn't ended. No rate was checked for a precursor of Mo, Ru or Hf, on a native oxide, or for any precursor on a layer.", "The layer is one packing in a small periodic cell, on an ideal slab, and a missing molecule repeats in every cell. A real layer has a range of gaps, and boundaries and dirt, and can spread aside to make room. A co-reactant can also change it, as by hydrolysing a silane's remaining ligands. So these numbers don't say whether a real film grows. No barrier in a layer has been checked against a measurement.", "Forty cases on layers were searched again, from another seed and with twice the effort. In r²SCAN+rVV10, 76 bound states moved by 0.06 eV on average (5% of the binding), and three were lower by 0.2 to 0.9 eV. 126 reactions' tops moved by 0.15 eV (13% of their mean distance from the gas's level): 12 were lower by 0.2 to 1.3 eV, and 14 higher by 0.2 to 1.0. So the fastest rate at 250 °C moved over a hundredfold on 17 of 75 faces. Both searches share their potentials and their rules for sites, and can miss the same path.", "Outside the rates, energies are electronic ones, extrapolated to no smearing, with no zero-point, thermal or entropy terms and no spin–orbit coupling. They hold for this slab and coverage, and the slab's size wasn't varied for this case.", "These are calculated steps on ideal slabs, and no forecast of whether or where a film grows, even where the methods agree. A rule that we built on such steps called 22 of 50 published cases of selective deposition rightly (44%), where always saying “no selectivity” gets 25.", "The Al₂O₃ slab isn't in its lowest form. The values here count from the slab as it was prepared, unless they say otherwise."], "doubts": ["This is one patch of 1.1 nm² of one glass, whose sites differ from each other and from other patches'."], "on_the_full_layer": {"doubts": ["Some of these results are doubtful; see the notes after them."], "the_layer_alone": {"room_above_the_roomiest_site_Å": 2.5, "gap_eV": {"r²SCAN+rVV10": 3.15, "HSE06-D3(BJ)": 3.86}, "band_edges_from_the_vacuum_eV": {"r²SCAN+rVV10": {"highest_filled": -5.04, "lowest_empty": -1.89}, "HSE06-D3(BJ)": {"highest_filled": -5.55, "lowest_empty": -1.69}}, "dipole_e_Å": -0.13}, "binding": {"value": {"quantity": "adsorption energy of the whole precursor, which is negative where it binds", "eV": {"r²SCAN+rVV10": -0.45, "HSE06-D3(BJ)": -0.44, "optB88-vdW": -0.62, "rev-vdW-DF2": -0.35, "ωB97M-V": -0.52}, "agreement": "The slab's 5 methods with dispersion agree on the sign, and span 0.27 eV, or 60% of r²SCAN+rVV10's value."}, "held_by": "no bond or hydrogen bond, going by distances", "shortest_distances_Å": {"its O to an inhibitor's H": 2.44}, "height_of_its_Mo_above_the_undisturbed_layer's_highest_heavy_atom_Å": 1.5, "bader_charge_of_the_bound_molecule_e": -0.02}, "reactions": [{"sort": "loss of its CO to the gas", "equation": "Mo(CO)₆ → Mo(CO)₅* + CO"}, {"sort": "an attack at a lone pair of the inhibitor's S", "equation": "[C₈H₁₇S]* + Mo(CO)₆ → [C₈H₁₇S]Mo(CO)₅* + CO"}], "rates": {"celsius": [150, 250, 350], "gas_pressure_Pa": 10, "log10_collisions_with_a_site_per_second": [4.2, 4.2, 4.1], "the_whole_molecule": {"vibrations": "estimated", "entropy_of_adsorption_J_per_mol_K_at_250_C_and_1_bar": -162, "desorption": {"log10_rate_constant_per_second": {"r²SCAN+rVV10": [12.4, "at once", "at once"], "rev-vdW-DF2": ["at once", "at once", "at once"], "optB88-vdW": [10.4, 11.6, 12.3], "HSE06-D3(BJ)": [12.5, "at once", "at once"], "ωB97M-V": [11.5, 12.5, 13.1]}}, "log10_share_of_sites_taken_if_it_did_not_react": {"r²SCAN+rVV10": [-8.2, -9.0, -9.6], "rev-vdW-DF2": [-9.3, -9.9, -10.3], "optB88-vdW": [-6.2, -7.4, -8.2], "HSE06-D3(BJ)": [-8.3, -9.1, -9.6], "ωB97M-V": [-7.3, -8.3, -9.0], "spread": [3.1, 2.5, 2.1]}}, "reactions": [{"equation": "Mo(CO)₆ → Mo(CO)₅* + CO"}, {"equation": "[C₈H₁₇S]* + Mo(CO)₆ → [C₈H₁₇S]Mo(CO)₅* + CO, where the inhibitor's group is in square brackets", "vibrations": "estimated", "over_its_transition_state_from_the_bound_molecule": {"log10_prefactor_per_second_at_250_C": 10.0, "arrhenius_activation_energy_eV_at_250_C": {"r²SCAN+rVV10": 2.43, "rev-vdW-DF2": 2.69, "optB88-vdW": 2.56, "HSE06-D3(BJ)": 2.58, "ωB97M-V": 2.49}, "log10_rate_constant_per_second": {"r²SCAN+rVV10": [-19.0, -13.4, -9.7], "rev-vdW-DF2": [-22.0, -15.9, -11.7], "optB88-vdW": [-20.4, -14.6, -10.6], "HSE06-D3(BJ)": [-20.7, -14.9, -10.9], "ωB97M-V": [-19.6, -13.9, -10.1], "spread": [3.0, 2.5, 2.0]}}, "log10_reverse_rate_constant_per_second": {"r²SCAN+rVV10": [9.0, 9.8, 10.3], "rev-vdW-DF2": [9.4, 10.1, 10.5], "optB88-vdW": [9.5, 10.1, 10.6], "HSE06-D3(BJ)": [8.4, 9.3, 9.8], "ωB97M-V": [8.0, 8.9, 9.6], "spread": [1.5, 1.2, 1.0]}, "log10_chance_that_a_colliding_molecule_reacts_before_it_leaves": {"r²SCAN+rVV10": [-31.3, -26.6, -23.3], "rev-vdW-DF2": [-35.5, -30.0, -26.2], "optB88-vdW": [-30.8, -26.2, -23.0], "HSE06-D3(BJ)": [-33.2, -28.1, -24.6], "ωB97M-V": [-31.1, -26.4, -23.2], "spread": [4.7, 3.8, 3.2]}, "log10_rate_per_site_per_second_if_it_were_the_only_reaction": {"r²SCAN+rVV10": [-27.1, -22.4, -19.2], "rev-vdW-DF2": [-31.3, -25.8, -22.1], "optB88-vdW": [-26.6, -22.0, -18.9], "HSE06-D3(BJ)": [-29.0, -24.0, -20.5], "ωB97M-V": [-26.9, -22.3, -19.1], "spread": [4.7, 3.8, 3.2]}}]}, "notes_on_the_results": {"doubts": ["D3's coefficients for Mo switch near these structures, by a step of about 0.13 eV for each such atom, so HSE06-D3(BJ)'s values are less sure."]}}, "on_the_layer_with_one_molecule_missing": {"the_layer_alone": {"room_above_the_roomiest_site_Å": 2.9, "gap_eV": {"r²SCAN+rVV10": 2.89, "HSE06-D3(BJ)": 3.61}, "band_edges_from_the_vacuum_eV": {"r²SCAN+rVV10": {"highest_filled": -5.01, "lowest_empty": -2.11}, "HSE06-D3(BJ)": {"highest_filled": -5.52, "lowest_empty": -1.91}}, "dipole_e_Å": -0.25}, "binding": {"value": {"quantity": "adsorption energy of the whole precursor, which is negative where it binds", "eV": {"r²SCAN+rVV10": -0.48, "HSE06-D3(BJ)": -0.51, "optB88-vdW": -0.61, "rev-vdW-DF2": -0.39, "ωB97M-V": -0.48}, "agreement": "The slab's 5 methods with dispersion agree on the sign, and span 0.22 eV, or 46% of r²SCAN+rVV10's value."}, "held_by": "no bond or hydrogen bond, going by distances", "shortest_distances_Å": {"its C to an inhibitor's H": 2.57}, "height_of_its_Mo_above_the_undisturbed_layer's_highest_heavy_atom_Å": 1.3, "bader_charge_of_the_bound_molecule_e": -0.03}, "reactions": [{"sort": "loss of its CO to the gas", "equation": "Mo(CO)₆ → Mo(CO)₅* + CO"}, {"sort": "an attack at a lone pair of the inhibitor's S", "equation": "[C₈H₁₇S]* + Mo(CO)₆ → [C₈H₁₇S]Mo(CO)₅* + CO", "outcome": "DFT converged a saddle. On the way in between the inhibitors, the potential found no hump that lay above both its own top of the reaction and a level 1.1 eV under the gas.", "doubts": ["Some of these results are doubtful; see the notes after them."], "values": [{"quantity": "energy of the saddle, from the layer and the gas apart", "eV": {"r²SCAN+rVV10": 1.99, "HSE06-D3(BJ)": 2.19, "optB88-vdW": 1.89, "rev-vdW-DF2": 2.23, "ωB97M-V": 2.18}, "agreement": "The slab's 5 methods with dispersion agree on the sign, and span 0.34 eV, or 17% of r²SCAN+rVV10's value."}, {"quantity": "barrier, from the bound precursor to the saddle", "eV": {"r²SCAN+rVV10": 2.47, "HSE06-D3(BJ)": 2.7, "optB88-vdW": 2.5, "rev-vdW-DF2": 2.62, "ωB97M-V": 2.66}, "agreement": "The slab's 5 methods with dispersion span 0.23 eV, or 9% of r²SCAN+rVV10's value."}, {"quantity": "reaction energy with all the products on the surface, from the layer and the gas apart", "eV": {"r²SCAN+rVV10": 0.7, "HSE06-D3(BJ)": 0.69, "optB88-vdW": 0.64, "rev-vdW-DF2": 0.99, "ωB97M-V": 0.53}, "agreement": "The slab's 5 methods with dispersion agree on the sign, and span 0.46 eV, or 66% of r²SCAN+rVV10's value."}, {"quantity": "reaction energy with its last product in the gas, from the layer and the gas apart", "eV": {"r²SCAN+rVV10": 0.84, "HSE06-D3(BJ)": 0.84, "optB88-vdW": 0.84, "rev-vdW-DF2": 1.12, "ωB97M-V": 0.69}, "agreement": "The slab's 5 methods with dispersion agree on the sign, and span 0.43 eV, or 51% of r²SCAN+rVV10's value."}], "states": [{"state": "the reaction's top", "energy_eV": 1.99, "lengths_Å": {"Mo208–S138": 3.24, "Mo208–C209": 2.43}, "height_of_its_Mo_above_the_undisturbed_layer's_highest_heavy_atom_Å": -5.0, "bonded_neighbours_Å": {"S138": "C137 1.84, Al88 2.30", "Mo208": "C211 1.92, C217 1.94, C219 2.04, C213 2.04, C215 2.29, C209 2.43", "C209": "O210 1.14, Mo208 2.43"}, "bader_charges_e": {"S138": -0.68, "Mo208": 1.47, "C209": 1.04}, "gap_eV": {"r²SCAN+rVV10": 2.02, "HSE06-D3(BJ)": 2.68}, "dipole_e_Å": -0.62}, {"state": "the products on the surface", "energy_eV": 0.7, "lengths_Å": {"Mo208–S138": 2.65, "Mo208–C209": 6.2}, "height_of_its_Mo_above_the_undisturbed_layer's_highest_heavy_atom_Å": -5.6, "bonded_neighbours_Å": {"S138": "C137 1.85, Al88 2.32, Mo208 2.65", "Mo208": "C211 1.96, C219 2.01, C217 2.02, C215 2.04, C213 2.05, S138 2.65", "C209": "O210 1.13"}, "bader_charges_e": {"S138": -0.73, "Mo208": 1.43, "C209": 1.21}, "gap_eV": {"r²SCAN+rVV10": 2.94, "HSE06-D3(BJ)": 3.5}, "dipole_e_Å": -0.55}, {"state": "the surface without what leaves", "energy_eV": 0.84, "lengths_Å": {"Mo208–S138": 2.65}, "height_of_its_Mo_above_the_undisturbed_layer's_highest_heavy_atom_Å": -5.5, "bonded_neighbours_Å": {"S138": "C137 1.85, Al88 2.32, Mo208 2.65", "Mo208": "C211 1.96, C219 2.01, C217 2.02, C215 2.04, C213 2.06, S138 2.65"}, "bader_charges_e": {"S138": -0.73, "Mo208": 1.43}, "gap_eV": {"r²SCAN+rVV10": 2.92, "HSE06-D3(BJ)": 3.49}, "dipole_e_Å": -0.53}], "positions_Å": {"the reaction's top": "Al88 7.59 5.28 15.95; C137 7.41 6.86 18.77; S138 7.21 5.12 18.21; Mo208 4.67 4.00 19.87; C209 3.51 5.74 21.10; O210 3.18 6.00 22.16; C211 3.18 3.18 20.78; O212 2.24 2.78 21.33; C213 5.69 4.30 21.61; O214 6.25 4.29 22.61; C215 4.68 5.78 18.43; O216 4.43 6.53 17.60; C217 5.47 2.24 20.04; O218 5.84 1.14 20.13; C219 4.20 3.11 18.09; O220 4.22 2.46 17.15"}, "notes_on_the_results": {"doubts": ["Its saddle wasn't followed down to the reactants and the products."]}}], "rates": {"celsius": [150, 250, 350], "gas_pressure_Pa": 10, "log10_collisions_with_a_site_per_second": [4.2, 4.2, 4.1], "the_whole_molecule": {"vibrations": "estimated", "entropy_of_adsorption_J_per_mol_K_at_250_C_and_1_bar": -162, "desorption": {"log10_prefactor_per_second_at_250_C": 16.4, "arrhenius_activation_energy_eV_at_250_C": {"r²SCAN+rVV10": 0.37, "optB88-vdW": 0.49, "HSE06-D3(BJ)": 0.39, "ωB97M-V": 0.36}, "log10_rate_constant_per_second": {"r²SCAN+rVV10": [12.0, 12.9, "at once"], "rev-vdW-DF2": ["at once", "at once", "at once"], "optB88-vdW": [10.5, 11.7, 12.4], "HSE06-D3(BJ)": [11.7, 12.6, "at once"], "ωB97M-V": [12.1, 12.9, "at once"]}}, "log10_share_of_sites_taken_if_it_did_not_react": {"r²SCAN+rVV10": [-7.8, -8.7, -9.3], "rev-vdW-DF2": [-8.9, -9.6, -10.0], "optB88-vdW": [-6.3, -7.5, -8.3], "HSE06-D3(BJ)": [-7.5, -8.5, -9.1], "ωB97M-V": [-7.9, -8.8, -9.4], "spread": [2.6, 2.1, 1.7]}}, "reactions": [{"equation": "Mo(CO)₆ → Mo(CO)₅* + CO"}, {"equation": "[C₈H₁₇S]* + Mo(CO)₆ → [C₈H₁₇S]Mo(CO)₅* + CO, where the inhibitor's group is in square brackets", "vibrations": "estimated", "over_its_transition_state_from_the_bound_molecule": {"log10_prefactor_per_second_at_250_C": 10.9, "arrhenius_activation_energy_eV_at_250_C": {"r²SCAN+rVV10": 2.46, "rev-vdW-DF2": 2.61, "optB88-vdW": 2.48, "HSE06-D3(BJ)": 2.68, "ωB97M-V": 2.64}, "log10_rate_constant_per_second": {"r²SCAN+rVV10": [-18.3, -12.8, -9.0], "rev-vdW-DF2": [-20.2, -14.2, -10.2], "optB88-vdW": [-18.7, -13.0, -9.2], "HSE06-D3(BJ)": [-21.1, -15.0, -10.8], "ωB97M-V": [-20.6, -14.6, -10.5], "spread": [2.8, 2.2, 1.8]}}, "log10_reverse_rate_constant_per_second": {"r²SCAN+rVV10": [-3.2, -0.3, 1.7], "rev-vdW-DF2": [-2.6, 0.2, 2.1], "optB88-vdW": [-2.8, 0.1, 2.0], "HSE06-D3(BJ)": [-5.7, -2.3, 0.0], "ωB97M-V": [-7.5, -3.7, -1.2], "spread": [4.9, 3.9, 3.3]}, "desorption_of_its_by_product": "at once", "log10_chance_that_a_colliding_molecule_reacts_before_it_leaves": {"r²SCAN+rVV10": [-30.3, -25.6, -22.4], "rev-vdW-DF2": [-33.2, -28.0, -24.3], "optB88-vdW": [-29.2, -24.7, -21.6], "HSE06-D3(BJ)": [-32.8, -27.6, -24.0], "ωB97M-V": [-32.6, -27.5, -23.9], "spread": [4.0, 3.3, 2.7]}, "log10_rate_per_site_per_second_if_it_were_the_only_reaction": {"r²SCAN+rVV10": [-26.1, -21.5, -18.3], "rev-vdW-DF2": [-29.0, -23.8, -20.2], "optB88-vdW": [-25.0, -20.5, -17.5], "HSE06-D3(BJ)": [-28.6, -23.4, -19.9], "ωB97M-V": [-28.4, -23.3, -19.8], "spread": [4.0, 3.3, 2.7]}}]}}, "run_times": ["annealing of the layer with the learned potential PET-MAD and D3(BJ), 2 runs (207 to 231 atoms): 650 to 709 s each on 16 vCPUs (AMD EPYC).", "search for the precursor's poses on the layer with the learned potential PET-MAD and D3(BJ), 2 runs (220 to 244 atoms): 1,159 to 1,267 s each on 16 vCPUs (AMD EPYC, Intel Xeon).", "search for the precursor's reaction in the layer with the learned potential PET-MAD and D3(BJ), 4 runs (220 to 244 atoms): 3,261 to 5,199 s each on 16 vCPUs (AMD EPYC).", "r²SCAN+rVV10 relaxation of a molecule in the DFT code, with the learned potential PET-MAD choosing the steps, 2 runs (2 to 13 atoms): 14 to 85 s each on 8 vCPUs (AMD EPYC).", "r²SCAN+rVV10 single point of a molecule in the DFT code, with a search for lower electronic states, 2 runs (2 to 13 atoms): 18 to 46 s each on 8 vCPUs (AMD EPYC).", "r²SCAN+rVV10 relaxation, with the learned potential PET-MAD choosing the steps, 16 runs (207 to 244 atoms): 59 to 2,910 s each on 16 vCPUs (AMD EPYC, Intel Xeon).", "anneals by molecular dynamics, and relaxations with a learned potential, and not DFT, 4 runs (220 to 244 atoms): 148 to 179 s each on one shared H100.", "r²SCAN+rVV10 single point, with a search for lower electronic states, 15 runs (207 to 244 atoms): 64 to 418 s each on 16 vCPUs (AMD EPYC, Intel Xeon).", "r²SCAN+rVV10 held relaxation, with the learned potential PET-MAD choosing the steps, 2 runs (220 to 244 atoms): 111 to 331 s each on 16 vCPUs (AMD EPYC, Intel Xeon).", "r²SCAN+rVV10 search for a saddle in the DFT code, with the learned potential PET-MAD choosing the steps, 3 runs (220 to 244 atoms): 270 to 482 s each on 16 vCPUs (AMD EPYC).", "rev-vdW-DF2 single point, with a search for lower electronic states, 5 runs (207 to 244 atoms): 46 to 142 s each on 16 vCPUs (AMD EPYC, Intel Xeon).", "optB88-vdW single point, with a search for lower electronic states, 5 runs (207 to 244 atoms): 45 to 139 s each on 16 vCPUs (AMD EPYC, Intel Xeon).", "HSE06-D3(BJ) single point, with a search for lower electronic states, 5 runs (207 to 244 atoms): 224 to 777 s each on 16 vCPUs (AMD EPYC, Intel Xeon).", "ωB97M-V single point, with a search for lower electronic states, 5 runs (207 to 244 atoms): 572 to 1,446 s each on 16 vCPUs (AMD EPYC, Intel Xeon).", "rev-vdW-DF2 single point of a molecule in the DFT code, with a search for lower electronic states, 2 runs (2 to 13 atoms): 12 to 25 s each on 8 vCPUs (AMD EPYC).", "optB88-vdW single point of a molecule in the DFT code, with a search for lower electronic states, 2 runs (2 to 13 atoms): 10 to 25 s each on 8 vCPUs (AMD EPYC).", "HSE06-D3(BJ) single point of a molecule in the DFT code, with a search for lower electronic states (13 atoms): 9 s on one H200.", "ωB97M-V single point of a molecule in the DFT code, with a search for lower electronic states (13 atoms): 17 s on one H200.", "HSE06-D3(BJ) single point of a molecule in the DFT code, with a search for lower electronic states (2 atoms): 11 s on 8 vCPUs (AMD EPYC).", "ωB97M-V single point of a molecule in the DFT code, with a search for lower electronic states (2 atoms): 28 s on 8 vCPUs (AMD EPYC).", "rev-vdW-DF2 single points on 5 structures in the DFT code, with a search for lower electronic states, 2 runs (220 to 244 atoms): 235 to 924 s each on 16 vCPUs (AMD EPYC, Intel Xeon).", "optB88-vdW single points on 5 structures in the DFT code, with a search for lower electronic states, 2 runs (220 to 244 atoms): 317 to 329 s each on 16 vCPUs (AMD EPYC).", "HSE06-D3(BJ) single points on 5 structures in the DFT code, with a search for lower electronic states, 2 runs (220 to 244 atoms): 2,875 to 5,382 s each on 16 vCPUs (Intel Xeon).", "ωB97M-V single points on 5 structures in the DFT code, with a search for lower electronic states, 2 runs (220 to 244 atoms): 5,176 to 6,412 s each on 16 vCPUs (AMD EPYC)."]}